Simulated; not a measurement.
{"title": "Co-reactant's ligand exchange, on amorphous SiO₂ with 4.1 OH per nm²: first SiH₂I₂ binds at O–H and loses I as HI; and in this step H₂O replaces the grafted group's I with OH, releasing HI", "sort": "co-reactant's ligand exchange", "process": "Steps of this sort occur in a co-reactant's half-cycle of atomic layer deposition. These molecules and this surface are one of many combinations that were calculated for comparison, and need not be a working process.", "equation": "O–SiH₂I* + H₂O → O–SiH₂(OH)* + HI", "notation": "A star marks what is bound to the surface. The atoms before a grafted atom count the surface's hydrogens that its ligands have taken, and it may be bonded to more.", "surface": "amorphous SiO₂ with 4.1 OH per nm², carrying the product of O–H* + SiH₂I₂ → O–SiH₂I* + HI. Its Si atom is bonded to one O of the face's own", "molecules": ["SiH₂I₂, diiodosilane", "H₂O, water", "HI, hydrogen iodide"], "series": [{"series": "on several surfaces: first SiH₂I₂ binds at X–H and loses I as HI; and in this step H₂O replaces the grafted group's I with OH, releasing HI", "what_changes": "the surface", "here": "amorphous SiO₂ with 4.1 OH per nm²"}, {"series": "on amorphous SiO₂ with 4.1 OH per nm²: first SiH₂L₂ binds at O–H and loses L as HL; and in this step H₂O replaces the grafted group's L with OH, releasing HL", "what_changes": "the ligand L", "here": "I"}, {"series": "on amorphous SiO₂ with 4.1 OH per nm²: first a precursor of Si binds at O–H and loses I as HI; and in this step H₂O replaces the grafted group's I with OH, releasing HI", "what_changes": "the rest of the precursor", "here": "SiH₂I₂"}], "method": {"slab": "The slab was cut from a glass that the learned potential PET-MAD-S 1.6 quenched from the melt, and that r²SCAN+rVV10 relaxed to zero stress. Its lower part is held, and the cut bonds there are capped with H or OH. That potential chose which silanols to condense, and annealed the top, and r²SCAN+rVV10 then chose among several forms. This is one patch of 1.5 nm² of one glass, whose sites differ from each other and from other patches'. It has strained small rings, and hollows about 5 Å deep. For this record DFT relaxed all but the 34 held atoms of the slab's 104 (Si₃₀H₁₃O₆₀I), in a periodic cell of 12.05 by 12.04 Å at 91° (1.45 nm²) that is 25 Å high.", "dft": "Plane-wave PAW DFT in our DFT code, with a cutoff of 540 eV (around which the plane waves fade out), the Γ point alone, Gaussian smearing of 0.01 eV and a dipole correction. Each gas is one molecule in a box, at the same cutoff. Structures were converged on r²SCAN+rVV10's own forces, to 0.03 eV/Å unless a doubt says otherwise, by our optimiser, in which a learned potential only chooses the next point. Each energy is then a single point with a search for lower electronic states, magnetic ones included. The values in HSE06-D3(BJ), rev-vdW-DF2, RPBE and ωB97M-V are such single points on r²SCAN+rVV10's structures, and not those methods' own minima or saddles. RPBE has no dispersion term, so can put a state that dispersion binds, as it does a large adsorbed molecule, far too high.", "search": "Paths were searched with the potential PET-MAD (PET-MAD-S 1.6, learned from r²SCAN without spin), with D3(BJ) added. From 2 choices of reacting atoms it relaxed 224 poses with the bonds half made, tried to climb from 35 of them to saddles, and drove the bonds from 20 other starts, and found 37 paths, repeats included. The choices were of these sorts: at the grafted Si, with the molecule's hydrogen going straight to the I; at the grafted Si, with the molecule's proton passed on by an OH bonded to one Si. A second learned potential made 184 further searches for saddles and relaxed 200 poses of the adsorbed gas. 8 of the lowest paths were then tried in DFT. The record gives one that runs downhill from the gas if there is one, and otherwise the lowest, preferring those without side reactions. Each saddle has a negative curvature in DFT, and was followed down on both sides. A lower path, or another reaction altogether, may exist. Any barrier between the gas and the path's start wasn't searched for in DFT.", "clusters": "A value “on a cluster” is the slab's in ωB97M-V, plus the named method's less ωB97M-V's on H9IO3Si2, which is cut from each structure around the reacting atoms, with H on its 4 cut bonds. A gas is its own cluster. Those runs are our DFT code's, all-electron and scalar-relativistic, with the functionals in x2c-TZVPPall with added diffuse functions, and with no counterpoise correction. CCSD(T) is on restricted Hartree–Fock orbitals, with a frozen core and frozen natural orbitals, in x2c-TZVPPall, and MP2 adds the step to x2c-QZVPPall with diffuse functions, without extrapolating. Whatever the cluster leaves out, such as most of a molecule's binding by dispersion, stays the hybrid's. As a test of the cut, the change from r²SCAN+rVV10 to ωB97M-V in the barrier differs by 0.05 eV between cluster and slab, or 8% of that value.", "zero_point_terms": "They are harmonic, from the vibrations of 11 atoms at and around the reacting bonds, with all the others held. Each is for r²SCAN+rVV10's own states, and needn't suit a method whose value is between others.", "warnings": "The optimiser's points go through the program's interface for dynamics, which can warn of a trajectory's energy whenever the search jumps to an unrelated structure. A real change of electronic state at a given structure shows against its single point, and is then listed as a doubt."}, "known_errors": ["This sort of step missed our check against measurements. Against 4 measured apparent activation energies, of silanes with silica's OH and of water with Al–CH₃, with zero-point terms added, r²SCAN+rVV10 was off by 0.27 eV on average (31% of their mean size), and too low in 2. On the same structures the error was 0.26 eV (30%) in HSE06-D3(BJ), 0.28 eV (33%) in rev-vdW-DF2, 0.48 eV (56%) in RPBE. Of 5 differences over 0.3 eV between those cases, r²SCAN+rVV10 had the right sign in 3, and was off by 0.45 eV (55%) on average. One reference was measured in supercritical CO₂, and one is our slope through two measured rates. No barrier of a metal precursor, or on a nitride, was checked. As a rough test of energies, one molecule's ligand exchanges in r²SCAN+rVV10 released this share of a whole cycle's measured heat, which includes the film's condensation: 72% for Al₂O₃.", "In 97 random steps of this kind, searched with one potential, a second search with twice the tries found a path more than 0.1 eV lower, or one with no barrier, in 16, where barriers averaged 0.9 eV. Three slower ones hadn't ended, and neither search can find a mechanism that wasn't among its routes.", "On our structures, mostly of non-metals, VASP's single points repeated 133 of r²SCAN+rVV10's barriers to 0.008 eV on average (1% of their mean size), and 159 reaction energies to 0.012 eV (1%). A finer k-mesh moved such values by under 0.01 eV on average (under 1%), and by 0.17 eV at most.", "Energies are electronic ones, extrapolated to no smearing, with no zero-point, thermal or entropy terms and no spin–orbit coupling. They hold for this slab and coverage, and the slab's size wasn't varied for this case."], "reacting_bonds": {"site_and_mechanism": "at the grafted Si, with the molecule's proton passed on by an OH bonded to one Si", "bonds_to_form": ["Si101–O105", "H106–O99", "H100–I104"], "bonds_to_break": ["O105–H106", "O99–H100", "Si101–I104"]}, "outcome": "One saddle was found on the path.", "values": [{"quantity": "barrier", "definition": "The energy of the saddle less that of the adsorbed complex. The path itself starts 0.25 eV above the latter, and no barrier between those two was calculated.", "eV": {"r²SCAN+rVV10": 0.62, "CCSD(T) on a cluster": 0.8, "HSE06-D3(BJ)": 0.68, "rev-vdW-DF2": 0.67, "RPBE": 0.7, "ωB97M-V": 0.71}, "agreement": "The slab's 4 methods with dispersion span 0.09 eV, or 15% of r²SCAN+rVV10's value.", "zero_point_term_to_add_eV": {"r²SCAN+rVV10": 0.02}}, {"quantity": "saddle's energy from the gas", "definition": "The energy of the saddle less that of the reactants apart. It's negative where the saddle lies below the gas's level.", "eV": {"r²SCAN+rVV10": 0.06, "CCSD(T) on a cluster": 0.3, "HSE06-D3(BJ)": 0.19, "rev-vdW-DF2": 0.16, "RPBE": 0.47, "ωB97M-V": 0.22}, "agreement": "The slab's 4 methods with dispersion agree on the sign, and span 0.16 eV. RPBE, without dispersion, has the same sign as r²SCAN+rVV10.", "zero_point_term_to_add_eV": {"r²SCAN+rVV10": 0.12}}, {"quantity": "reverse barrier", "definition": "The energy of the saddle less that of the path's end.", "eV": {"r²SCAN+rVV10": 0.74, "CCSD(T) on a cluster": 0.99, "HSE06-D3(BJ)": 0.78, "rev-vdW-DF2": 0.82, "RPBE": 0.81, "ωB97M-V": 0.88}, "agreement": "The slab's 4 methods with dispersion span 0.14 eV, or 19% of r²SCAN+rVV10's value.", "zero_point_term_to_add_eV": {"r²SCAN+rVV10": 0.12}}, {"quantity": "adsorption energy", "definition": "The energy of the adsorbed complex less that of the reactants apart. It's negative where the gas binds, before it reacts. Only places near the reacting sites were searched.", "eV": {"r²SCAN+rVV10": -0.55, "CCSD(T) on a cluster": -0.5, "HSE06-D3(BJ)": -0.49, "rev-vdW-DF2": -0.51, "RPBE": -0.23, "ωB97M-V": -0.49}, "agreement": "The slab's 4 methods with dispersion agree on the sign, and span 0.06 eV, or 11% of r²SCAN+rVV10's value. RPBE, without dispersion, has the same sign as r²SCAN+rVV10.", "zero_point_term_to_add_eV": {"r²SCAN+rVV10": 0.1}}, {"quantity": "reaction energy", "definition": "The energy of the products apart less that of the reactants apart. It's negative where the step releases energy. The surface after was relaxed from this path's end, and may not be in its lowest form.", "eV": {"r²SCAN+rVV10": -0.3, "CCSD(T) on a cluster": -0.29, "HSE06-D3(BJ)": -0.08, "rev-vdW-DF2": -0.28, "RPBE": -0.34, "ωB97M-V": -0.26}, "agreement": "The slab's 4 methods with dispersion agree on the sign, and span 0.22 eV, or 73% of r²SCAN+rVV10's value. RPBE, without dispersion, has the same sign as r²SCAN+rVV10.", "zero_point_term_to_add_eV": {"r²SCAN+rVV10": -0.03}}, {"quantity": "reaction energy before anything leaves", "definition": "The energy of the path's end less that of the reactants apart.", "eV": {"r²SCAN+rVV10": -0.68, "CCSD(T) on a cluster": -0.69, "HSE06-D3(BJ)": -0.59, "rev-vdW-DF2": -0.65, "RPBE": -0.33, "ωB97M-V": -0.65}, "agreement": "The slab's 4 methods with dispersion agree on the sign, and span 0.09 eV, or 13% of r²SCAN+rVV10's value. RPBE, without dispersion, has the same sign as r²SCAN+rVV10.", "zero_point_term_to_add_eV": {"r²SCAN+rVV10": 0.0}}, {"quantity": "desorption energy of what leaves", "definition": "The energy of the products apart less that of the path's end. It includes the surface's relaxation afterwards, and no barrier to it was searched for.", "eV": {"r²SCAN+rVV10": 0.37, "CCSD(T) on a cluster": 0.4, "HSE06-D3(BJ)": 0.5, "rev-vdW-DF2": 0.37, "RPBE": -0.01, "ωB97M-V": 0.4}, "agreement": "The slab's 4 methods with dispersion agree on the sign, and span 0.13 eV, or 35% of r²SCAN+rVV10's value.", "zero_point_term_to_add_eV": {"r²SCAN+rVV10": -0.04}}], "rate_constants": {"about": "log₁₀ of rates in s⁻¹ over one saddle at one site, by harmonic transition-state theory. Each takes its method's energies, and r²SCAN+rVV10's quantum vibrations of the atoms that the zero-point terms cover, with those under 50 cm⁻¹ raised to that. The spread is that of the methods with dispersion. It isn't the whole error, since tunnelling, other paths, anharmonic motion and the other atoms' entropy are left out. None is given where a barrier is too low for the theory, or from a molecule that the method binds by under 3kT. They haven't been checked against measurements, and aren't rates of growth or etching.", "tables": [{"of": "From the gas over the saddle. It's for a free site and an ideal gas at 1 Torr, and holds while adsorbed molecules mostly desorb again. None is given where they would mostly fill the site.", "rates": [{"celsius": 100, "log10_per_second": {"r²SCAN+rVV10": -0.9, "CCSD(T) on a cluster": -4.1, "HSE06-D3(BJ)": -2.6, "rev-vdW-DF2": -2.2, "RPBE": -6.4, "ωB97M-V": -3.0}, "spread_in_decades": 3.2}, {"celsius": 200, "log10_per_second": {"r²SCAN+rVV10": -0.5, "CCSD(T) on a cluster": -3.1, "HSE06-D3(BJ)": -1.9, "rev-vdW-DF2": -1.6, "RPBE": -4.9, "ωB97M-V": -2.2}, "spread_in_decades": 2.6}, {"celsius": 300, "log10_per_second": {"r²SCAN+rVV10": -0.3, "CCSD(T) on a cluster": -2.4, "HSE06-D3(BJ)": -1.4, "rev-vdW-DF2": -1.2, "RPBE": -3.9, "ωB97M-V": -1.7}, "spread_in_decades": 2.1}, {"celsius": 400, "log10_per_second": {"r²SCAN+rVV10": -0.1, "CCSD(T) on a cluster": -1.9, "HSE06-D3(BJ)": -1.1, "rev-vdW-DF2": -0.9, "RPBE": -3.2, "ωB97M-V": -1.3}, "spread_in_decades": 1.8}]}, {"of": "From the adsorbed complex over the saddle. The molecule can desorb instead, so this doesn't rank gases by how readily they react.", "rates": [{"celsius": 100, "log10_per_second": {"r²SCAN+rVV10": 3.1, "CCSD(T) on a cluster": 0.6, "HSE06-D3(BJ)": 2.2, "rev-vdW-DF2": 2.3, "RPBE": 1.9, "ωB97M-V": 1.7}, "spread_in_decades": 2.5}, {"celsius": 200, "log10_per_second": {"r²SCAN+rVV10": 4.8, "CCSD(T) on a cluster": 2.8, "HSE06-D3(BJ)": 4.1, "rev-vdW-DF2": 4.2, "RPBE": 3.8, "ωB97M-V": 3.7}, "spread_in_decades": 2.0}, {"celsius": 300, "log10_per_second": {"r²SCAN+rVV10": 5.9, "CCSD(T) on a cluster": 4.3, "HSE06-D3(BJ)": 5.3, "rev-vdW-DF2": 5.4, "RPBE": null, "ωB97M-V": 5.0}, "spread_in_decades": 1.6}, {"celsius": 400, "log10_per_second": {"r²SCAN+rVV10": 6.6, "CCSD(T) on a cluster": 5.3, "HSE06-D3(BJ)": 6.1, "rev-vdW-DF2": 6.2, "RPBE": null, "ωB97M-V": 5.9}, "spread_in_decades": 1.3}]}, {"of": "Backwards from the path's end over the saddle. The molecule can desorb instead, so this doesn't rank gases by how readily they react.", "rates": [{"celsius": 100, "log10_per_second": {"r²SCAN+rVV10": 0.2, "CCSD(T) on a cluster": -3.2, "HSE06-D3(BJ)": -0.4, "rev-vdW-DF2": -0.9, "RPBE": null, "ωB97M-V": -1.7}, "spread_in_decades": 3.4}, {"celsius": 200, "log10_per_second": {"r²SCAN+rVV10": 2.5, "CCSD(T) on a cluster": -0.1, "HSE06-D3(BJ)": 2.1, "rev-vdW-DF2": 1.7, "RPBE": null, "ωB97M-V": 1.1}, "spread_in_decades": 2.6}, {"celsius": 300, "log10_per_second": {"r²SCAN+rVV10": 4.0, "CCSD(T) on a cluster": 1.9, "HSE06-D3(BJ)": 3.7, "rev-vdW-DF2": 3.4, "RPBE": null, "ωB97M-V": 2.8}, "spread_in_decades": 2.1}, {"celsius": 400, "log10_per_second": {"r²SCAN+rVV10": 5.1, "CCSD(T) on a cluster": 3.3, "HSE06-D3(BJ)": 4.8, "rev-vdW-DF2": 4.5, "RPBE": null, "ωB97M-V": 4.1}, "spread_in_decades": 1.8}]}]}, "notes": ["A separate search over sites and conformers found no product of this equation alone that lies more than 0.05 eV below this path's."], "states": {"about": "All of these are r²SCAN+rVV10's, unless a key names another method. An atom's number is its place in the cell, and a bonded neighbour is any atom within about 1.3 times the sum of the covalent radii, which at a saddle can be a mere contact. Energies count from the surface before the step, with any arriving gas far away. An imaginary wavenumber is from DFT's curvature along a direction that the optimiser's model gave, so its size is a lower limit. Stiff vibrations are the harmonic ones above 1300 cm⁻¹, of the atoms around the reacting bonds alone. A slab's gap and edges are those of the whole thin slab at its k-points, surface states and underside included, so they aren't the material's own. Where a molecule has no bound empty level, its LUMO is a state of its box. The dipole is the whole cell's, and is positive where its positive end is on top.", "in_order": [{"state": "the surface before the step", "is": "a minimum", "lengths_Å": {"H100–I104": 2.71, "O99–H100": 0.97, "Si101–I104": 2.46}, "stiff_vibrations_per_cm": [2250, 2283, 3665], "bonded_neighbours_Å": {"O99": "H100 0.97, Si79 1.63", "H100": "O99 0.97", "Si101": "H103 1.47, H102 1.48, O92 1.62, I104 2.46", "I104": "Si101 2.46"}, "bader_charges_e": {"O99": -1.46, "H100": 0.61, "Si101": 2.85, "I104": -0.6}, "gap_eV": {"r²SCAN+rVV10": 5.5, "HSE06-D3(BJ)": 6.17}, "band_edges_from_the_vacuum_eV": {"r²SCAN+rVV10": {"highest_filled": -7.49, "lowest_empty": -1.99}, "HSE06-D3(BJ)": {"highest_filled": -7.94, "lowest_empty": -1.77}}, "dipole_e_Å": -0.56}, {"state": "the arriving gas", "is": "a molecule of H₂O", "lengths_Å": {"O105–H106": 0.96}, "stiff_vibrations_per_cm": [1642, 3811, 3913], "bonded_neighbours_Å": {"O105": "H106 0.96, H107 0.96", "H106": "O105 0.96"}, "bader_charges_e": {"O105": -1.13, "H106": 0.57}, "homo_lumo_gap_eV": {"r²SCAN+rVV10": 7.22, "HSE06-D3(BJ)": 7.97}}, {"state": "the adsorbed complex", "is": "a minimum off the path, the lowest that was found with the gas whole, which may lie at another site", "energy_eV": -0.55, "lengths_Å": {"O105–H106": 0.96, "O105–H100": 1.66, "H107–O92": 2.0}, "stiff_vibrations_per_cm": [1635, 2250, 2281, 3188, 3683, 3816], "bonded_neighbours_Å": {"O92": "Si71 1.63, Si101 1.65", "H100": "O99 0.99", "O105": "H106 0.96, H107 0.97", "H106": "O105 0.96", "H107": "O105 0.97"}, "bader_charges_e": {"O92": -1.68, "H100": 0.67, "O105": -1.19, "H106": 0.6, "H107": 0.61, "sum over the atoms from the gas": 0.02}, "gap_eV": {"r²SCAN+rVV10": 5.16, "HSE06-D3(BJ)": 5.84}, "dipole_e_Å": -0.72}, {"state": "the path's start", "is": "a minimum", "energy_eV": -0.31, "lengths_Å": {"Si101–O105": 3.14, "H106–O99": 1.95, "H100–I104": 2.6, "O105–H106": 0.97, "O99–H100": 0.97, "Si101–I104": 2.47}}, {"state": "the saddle", "is": "a saddle", "energy_eV": 0.06, "lengths_Å": {"Si101–O105": 1.89, "H106–O99": 1.71, "H100–I104": 2.41, "O105–H106": 0.99, "O99–H100": 0.99, "Si101–I104": 2.72}, "angles_deg": {"H106–O105–Si101": 127, "I104–Si101–O105": 83, "O105–H106–O99": 173, "H100–O99–H106": 88, "O99–H100–I104": 146, "Si101–I104–H100": 95}, "imaginary_wavenumber_per_cm": 126, "stiff_vibrations_per_cm": [1676, 2128, 2186, 3184, 3234, 3336], "bonded_neighbours_Å": {"O99": "H100 0.99, Si79 1.62", "H100": "O99 0.99", "Si101": "H102 1.48, H103 1.49, O92 1.64, O105 1.89, I104 2.72", "I104": "Si101 2.72", "O105": "H106 0.99, H107 0.99, Si101 1.89", "H106": "O105 0.99"}, "bader_charges_e": {"O99": -1.48, "H100": 0.61, "Si101": 2.91, "I104": -0.59, "O105": -1.38, "H106": 0.67}, "gap_eV": {"r²SCAN+rVV10": 4.28, "HSE06-D3(BJ)": 4.95}, "dipole_e_Å": -0.72}, {"state": "the path's end", "is": "a minimum", "energy_eV": -0.68, "lengths_Å": {"Si101–O105": 1.64, "H106–O99": 0.98, "H100–I104": 1.62, "O105–H106": 1.77, "O99–H100": 2.48, "Si101–I104": 4.75}, "stiff_vibrations_per_cm": [2232, 2245, 2290, 3428, 3495], "bonded_neighbours_Å": {"O99": "H106 0.98, Si79 1.61", "H100": "I104 1.62", "Si101": "H102 1.47, H103 1.48, O92 1.64, O105 1.64", "I104": "H100 1.62", "O105": "H107 0.98, Si101 1.64", "H106": "O99 0.98"}, "bader_charges_e": {"O99": -1.5, "H100": -0.02, "Si101": 3.09, "I104": 0.03, "O105": -1.48, "H106": 0.66}, "gap_eV": {"r²SCAN+rVV10": 5.0, "HSE06-D3(BJ)": 5.7}, "dipole_e_Å": -0.48}, {"state": "the surface after the step", "is": "a minimum", "lengths_Å": {"Si101–O105": 1.64, "H106–O99": 0.98, "O105–H106": 1.76}, "stiff_vibrations_per_cm": [2246, 2286, 3424, 3499], "bonded_neighbours_Å": {"O99": "H106 0.98, Si79 1.60", "Si101": "H102 1.47, H103 1.48, O92 1.64, O105 1.64", "O105": "H107 0.98, Si101 1.64", "H106": "O99 0.98"}, "bader_charges_e": {"O99": -1.5, "Si101": 3.1, "O105": -1.48, "H106": 0.66}, "gap_eV": {"r²SCAN+rVV10": 6.25, "HSE06-D3(BJ)": 7.22}, "band_edges_from_the_vacuum_eV": {"r²SCAN+rVV10": {"highest_filled": -8.06, "lowest_empty": -1.81}, "HSE06-D3(BJ)": {"highest_filled": -8.81, "lowest_empty": -1.59}}, "dipole_e_Å": -0.42}, {"state": "the leaving gas", "is": "a molecule of HI", "lengths_Å": {"H100–I104": 1.61}, "stiff_vibrations_per_cm": [2318], "bonded_neighbours_Å": {"H100": "I104 1.61", "I104": "H100 1.61"}, "bader_charges_e": {"H100": -0.06, "I104": 0.06}, "homo_lumo_gap_eV": {"r²SCAN+rVV10": 5.62, "HSE06-D3(BJ)": 6.19}}]}, "structures": {"about": "Positions in Å of the reacting groups and the atoms that hold them, with the vacuum along +z. The slab is periodic in its plane, so two bonded atoms may be printed a cell apart. The minima and saddles are r²SCAN+rVV10's.", "the path's start": "Si79 11.21 6.57 14.87; O92 11.18 0.74 15.79; O99 11.25 5.30 15.86; H100 12.03 4.71 15.88; Si101 12.44 1.02 16.76; H102 13.34 -0.16 16.71; H103 12.04 1.35 18.13; I104 13.84 2.85 15.86; O105 10.18 3.12 17.33; H106 10.25 3.98 16.90; H107 9.29 2.82 17.12", "the saddle": "Si79 11.22 6.53 14.87; O92 11.23 0.75 15.77; O99 11.34 5.25 15.87; H100 12.22 4.90 16.14; Si101 11.27 1.40 17.28; H102 12.22 0.56 18.04; H103 10.01 1.05 17.99; I104 13.43 3.05 17.10; O105 10.31 3.00 16.93; H106 10.65 3.81 16.47; H107 9.35 2.87 16.74", "the path's end": "Si79 11.34 6.33 14.91; O92 11.21 0.80 15.79; O99 11.95 5.13 15.79; H100 14.18 4.06 15.66; Si101 11.17 1.73 17.14; H102 12.55 2.11 17.49; H103 10.48 0.97 18.20; I104 15.46 3.07 15.60; O105 10.38 3.14 16.83; H106 11.33 4.46 16.17; H107 9.41 3.07 16.69"}, "run_times": ["search for the lowest product with the learned potential PET-MAD and D3(BJ), 2 runs (106 to 107 atoms): 459 to 711 s each on 16 vCPUs (AMD EPYC, Intel Xeon).", "first guesses at the step's saddles with the learned potential PET-MAD and D3(BJ), 2 runs (106 to 107 atoms): 258 to 553 s each on 16 vCPUs (AMD EPYC, Intel Xeon).", "relaxations with a learned potential, and not DFT, 3 runs (104 to 107 atoms): 36 to 52 s each on one shared H100.", "checks of the proposed structures with the learned potential PET-MAD and D3(BJ), 3 runs (106 to 107 atoms): 39 to 1,067 s each on 8 vCPUs (Intel Xeon).", "r²SCAN+rVV10 relaxation in our DFT code, with the learned potential PET-MAD choosing the steps, 15 runs (101 to 107 atoms): 34 to 114 s each on 16 vCPUs (AMD EPYC, Intel Xeon).", "r²SCAN+rVV10 single point in our DFT code, with a search for lower electronic states, 18 runs (101 to 107 atoms): 40 to 72 s each on 16 vCPUs (AMD EPYC, Intel Xeon).", "r²SCAN+rVV10 relaxation of a molecule in our DFT code, with the learned potential PET-MAD choosing the steps, 3 runs (2 to 5 atoms): 12 to 15 s each on 8 vCPUs (AMD EPYC).", "r²SCAN+rVV10 single point of a molecule in our DFT code, with a search for lower electronic states, 3 runs (2 to 5 atoms): 15 to 23 s each on 8 vCPUs (AMD EPYC).", "search for the step's paths with the learned potential PET-MAD and D3(BJ) (107 atoms): 6,628 s on 16 vCPUs (AMD EPYC).", "searches for saddles and their ends with a learned potential, and not DFT, 3 runs (107 atoms): 42 to 173 s each on one shared H100.", "turning groups about their bonds, with no energies: 1 s on 4 vCPUs (AMD EPYC).", "r²SCAN+rVV10 search for saddles and their ends in our DFT code, with the learned potential PET-MAD choosing the steps (107 atoms): 2,519 s on 16 vCPUs (Intel Xeon).", "rev-vdW-DF2 single point of a molecule in our DFT code, with a search for lower electronic states, 2 runs (2 to 3 atoms): 11 to 19 s each on 8 vCPUs (AMD EPYC).", "RPBE single point of a molecule in our DFT code, with a search for lower electronic states, 2 runs (2 to 3 atoms): 6 to 14 s each on 8 vCPUs (AMD EPYC).", "HSE06-D3(BJ) single point of a molecule in our DFT code, with a search for lower electronic states, 2 runs (2 to 3 atoms): 12 to 26 s each on 8 vCPUs (AMD EPYC).", "ωB97M-V single point of a molecule in our DFT code, with a search for lower electronic states, 2 runs (2 to 3 atoms): 34 to 69 s each on 8 vCPUs (AMD EPYC).", "rev-vdW-DF2 single point in our DFT code, with a search for lower electronic states (104 atoms): 40 s on 16 vCPUs (AMD EPYC).", "RPBE single point in our DFT code, with a search for lower electronic states (104 atoms): 33 s on 16 vCPUs (AMD EPYC).", "HSE06-D3(BJ) single point in our DFT code, with a search for lower electronic states (104 atoms): 13 s on one H200.", "ωB97M-V single point in our DFT code, with a search for lower electronic states (104 atoms): 23 s on one H200.", "rev-vdW-DF2 single points on 4 structures in our DFT code, with a search for lower electronic states (107 atoms): 153 s on 16 vCPUs (AMD EPYC).", "RPBE single points on 4 structures in our DFT code, with a search for lower electronic states (107 atoms): 111 s on 16 vCPUs (AMD EPYC).", "HSE06-D3(BJ) single points on 4 structures in our DFT code, with a search for lower electronic states (107 atoms): 45 s on one H200.", "ωB97M-V single points on 4 structures in our DFT code, with a search for lower electronic states (107 atoms): 82 s on one H200.", "r²SCAN+rVV10 force constants by finite differences in our DFT code, 5 runs (104 to 107 atoms): 420 to 534 s each on 16 vCPUs (AMD EPYC, Intel Xeon).", "r²SCAN+rVV10 force constants by finite differences in our DFT code, 2 runs (2 to 3 atoms): 35 to 36 s each on 8 vCPUs (AMD EPYC).", "single points of a molecule or a capped cluster in HSE06-D3(BJ), ωB97M-V, r²SCAN+rVV10, in a triple-zeta basis, in our DFT code, 7 runs (2 to 15 atoms): 4 to 16 s each on 8 vCPUs (AMD EPYC).", "CCSD(T) of a molecule or a capped cluster in a triple-zeta basis, with MP2 in a quadruple-zeta one, in our DFT code, 4 runs (12 to 15 atoms): 30 to 53 s each on 16 vCPUs (AMD EPYC).", "CCSD(T) of a molecule or a capped cluster in a triple-zeta basis, with MP2 in a quadruple-zeta one, in our DFT code, 3 runs (2 to 13 atoms): 4 to 73 s each on 8 vCPUs (AMD EPYC)."]}